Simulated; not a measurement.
{"material": "amorphous Zn₅₅In₃₇Sn₈ oxide", "nominal_atomic_percent": {"In": 16.34, "O": 55.85, "Sn": 3.53, "Zn": 24.28}, "how_its_cells_were_made": "The learned potential PET-MAD-S 1.6 cooled 6 melts of about 98 atoms (starting temperature 2700 to 3200 K) at 63 to 180 K/ps, with its pressure corrected to DFT's, to 45% of their starting temperature, and then to 300 K in a few ps. VASP, in r²SCAN+rVV10 without spin, then relaxed each glass's atoms and volume at 0 K. Springs kept the hot anions from pairing. So fast a quench leaves more disorder than a real glass has, and the composition may really crystallise or unmix.", "cell": "Number 6 of 6. One cell's values scatter about the glass's.", "atoms_in_the_cell": {"In": 16, "O": 54, "Sn": 3, "Zn": 24}, "structure": {"method": "A learned potential's quench, last relaxed in r²SCAN+rVV10 by our DFT code.", "cubic_cell_side_angstrom": 10.712, "positions_angstrom": {"In": [[6.87, 2.41, 6.44], [1.06, 8.58, 1.44], [1.89, 9.6, 7.07], [3.53, 1.04, 5.29], [10.41, 9.75, 9.4], [5.09, 8.73, 6.59], [4.96, 0.54, 8.72], [8.5, 8.57, 1.96], [9.29, 6.5, 10.11], [10.18, 4.87, 5.18], [4.91, 3.17, 3.03], [6.52, 0.39, 1.08], [6.49, 10.62, 4.18], [3.41, 0.62, 1.55], [0.34, 4.43, 8.27], [5.81, 5.82, 0.16]], "O": [[0.84, 0.49, 8.3], [4.14, 10.55, 10.47], [5.16, 10.29, 2.42], [8.01, 1.05, 5.27], [9.86, 8.36, 0.28], [1.75, 8.97, 10.29], [5.27, 2.4, 7.87], [6.94, 9.01, 0.57], [1.72, 1.72, 0.89], [5.83, 7.0, 5.61], [7.03, 4.45, 6.52], [2.6, 2.58, 6.33], [5.64, 9.26, 8.5], [4.15, 7.34, 2.99], [7.06, 7.74, 3.18], [4.47, 7.37, 0.29], [0.97, 5.47, 6.58], [1.98, 8.07, 5.3], [9.49, 6.95, 5.28], [8.08, 2.39, 1.23], [8.72, 9.03, 8.22], [10.22, 3.03, 9.49], [8.98, 6.05, 1.4], [1.39, 0.22, 5.49], [10.63, 1.53, 3.25], [8.69, 3.97, 3.97], [8.2, 1.47, 7.85], [7.45, 3.9, 9.81], [6.38, 4.85, 2.05], [2.52, 4.41, 1.66], [7.21, 6.62, 9.54], [3.66, 5.14, 6.82], [0.5, 8.3, 7.93], [4.59, 4.46, 9.91], [9.36, 5.79, 8.14], [3.21, 7.96, 7.94], [2.09, 3.38, 9.0], [10.2, 3.06, 6.28], [1.19, 6.82, 2.57], [4.35, 4.81, 4.14], [5.06, 2.14, 1.28], [2.23, 9.88, 2.62], [10.32, 9.03, 3.05], [10.44, 3.81, 1.64], [7.09, 9.37, 5.82], [6.64, 1.19, 9.93], [0.76, 5.88, 10.05], [3.02, 1.98, 3.33], [1.2, 4.32, 4.02], [3.7, 10.66, 7.18], [9.55, 0.56, 10.61], [4.51, 9.86, 4.89], [7.97, 10.62, 2.58], [5.49, 1.89, 4.7]], "Sn": [[8.49, 2.12, 9.74], [8.42, 4.21, 2.0], [1.32, 2.91, 2.52]], "Zn": [[1.03, 1.81, 9.81], [5.71, 2.96, 10.24], [0.53, 5.5, 1.31], [1.69, 7.34, 9.2], [5.28, 8.44, 1.72], [9.42, 1.04, 1.8], [9.65, 7.5, 7.17], [8.17, 10.48, 6.98], [2.81, 4.19, 10.55], [7.5, 5.06, 8.24], [3.26, 8.76, 3.91], [3.94, 8.72, 9.75], [0.83, 1.74, 6.72], [7.18, 8.62, 9.41], [0.71, 10.53, 3.77], [0.36, 7.65, 4.26], [2.55, 4.26, 5.39], [2.94, 5.87, 2.89], [2.51, 6.68, 6.59], [7.64, 7.64, 5.05], [9.39, 2.17, 4.66], [5.71, 6.32, 3.56], [5.36, 5.2, 6.04], [3.65, 3.45, 7.84]]}}, "density": {"method": "The volume that VASP's r²SCAN+rVV10 gave after the learned potential's quench.", "known_error": "It was 4% from the measured density (root mean square) in 45 oxide glasses and dense films.", "g_per_cm3": 6.25}, "thermal_conductivity": {"method": "Calculated by the harmonic theory of Allen and Feldman, in r²SCAN+rVV10 without spin, by our plane-wave PAW DFT code. That relaxed the cell's atoms again at its volume, to 0.003 eV/Å, and found its force constants by perturbation theory, at 500 eV and Γ. They were interpolated to 4×4×4 wavevectors, with the long-ranged forces of the Born charges. A mode's diffusivity sums its couplings to the others by the heat flux, and we gave that sum's delta function a Gaussian's standard deviation of 0.96 meV, which is four spacings of the lower half of the modes. The modes have Bose–Einstein statistics, and the structure is frozen at every temperature. Anharmonicity, the long free paths of sound waves, any electrons' heat and a film's interfaces are left out.", "known_error": "It usually reads low, and it failed its check on films. For about 55 bulk oxide glasses at room temperature, it gave a median 0.8 of the measured value, and 0.65 to 1.1 for eight in ten. About a quarter of those were measured as diffusivities, which we multiplied by our own heat capacities. For 19 oxide and nitride films the median was 0.8 too, but that range was 0.5 to 1.6, and it predicted the changes between one laboratory's films no better than assuming none. In–Zn and In–Ga–Zn oxides read 0.45 to 0.75, and no oxide of Hf or Zr could be checked. Other temperatures are nearly unchecked, and the cold values can be much lower still, as Si₃N₄'s was at 100 K.", "at_300_k_w_per_m_k": 0.767, "along_x_y_and_z_at_300_k_w_per_m_k": [0.741, 0.771, 0.788], "by_temperature_w_per_m_k": {"100 K": 0.443, "150 K": 0.575, "200 K": 0.665, "250 K": 0.725, "300 K": 0.767, "400 K": 0.816, "500 K": 0.843, "600 K": 0.858}}, "dielectric_response": {"method": "Perturbation theory in r²SCAN+rVV10 by our DFT code, on a shifted 2×2×2 mesh, with the ions' part from the harmonic modes at Γ. One soft mode can dominate that part in a cell.", "known_error": "These weren't themselves checked against measurements. In 356 oxide cells both constants were a median 2% above those of a method in VASP, whose static constant erred by about 25% against measured oxides. That one was 1.6 to 1.8 times too high for five of nine films with much La or Zr, and only 0.4 to 0.6 of the four highest measured constants, those of Nb₂O₅, SrTa₂O₆, LaLuO₃ and a bismuth borate.", "electronic_dielectric_constant": 4.49, "static_dielectric_constant": 16.9, "mean_born_charges_e": {"In": 3.19, "O": -2.11, "Sn": 3.98, "Zn": 2.12}}, "notes_on_the_results": {"remarks": ["1 of the 6 melts showed Bragg peaks at first, and ended amorphous only when cooled again, faster."]}, "run_times": ["r²SCAN+rVV10 relaxation, perturbation theory with a field and Allen–Feldman sums in our DFT code (97 atoms): 580 s on 16 vCPUs (AMD EPYC)."]}